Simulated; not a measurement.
{"formula": "PdAg6Zn10", "space_group": "P-31m", "property": "electric field gradients and quadrupole couplings", "method": {"name": "r²SCAN", "program": "dft", "known_error": "In our tests on 74 crystals, 83 quadrupole couplings of various elements lay typically 10% from the measured ones, and within 25% four times in five, though small ones can be far off."}, "caution": "Some of these results are doubtful; see the notes after them.", "structure": {"cell": {"a": 7.624, "c": 5.269}, "sites": [["Pd", "1a", 0, 0, 0], ["Ag", "6k", 0.3774, 0, 0.2077], ["Zn", "2c", "1/3", "2/3", 0], ["Zn", "2d", "1/3", "2/3", 0.5], ["Zn", "6k", 0.2649, 0, 0.6871]], "relaxed_in": "r²SCAN", "starting_structure": "a calculated one from the Alexandria database"}, "values": {"sites": null}, "ground_state": {"method": "r²SCAN", "program": "dft", "energy_above_hull_meV_per_atom": 95, "magnetic_order": "none"}, "notes_on_the_results": {"notes": ["The gradients are for atoms at rest. Vzz is the tensor's principal value of largest size, in 10²¹ V/m², and η its asymmetry. C_Q is the size of eQVzz/h, for ⁶⁷Zn, which has spin 5/2 and Q = +122 mb (Stone, IAEA, INDC(NDS)-0833, 2021). A site's number counts its element's sites in the structure's order. None is given as a value, since a gradient at Zn didn't settle.", "The gradient at Zn1 didn't settle, since its Vzz of about −0.61 changes by 0.15 on a coarser mesh of k-points.", "At Zn2, Vzz = −2.24 along c (towards a neighbouring Zn) and η = 0, so ⁶⁷Zn has C_Q = 6.61 MHz and its highest NQR line at 1.98 MHz. A coarser mesh of k-points changes it by 10%.", "At Zn3, Vzz = +2.93 at 78° to its shortest bond (to Pd) and η = 0.48, so ⁶⁷Zn has C_Q = 8.63 MHz and its highest NQR line at 2.48 MHz. A coarser mesh of k-points changes it by 6%.", "Vzz at other sites: Pd +0.41, Ag −5.50. Vzz at Pd is unsure, since it changes much with the k-points.", "At another element's site that isn't called unsure, a coarser mesh of k-points may change the gradient by up to a quarter, or by 0.04 × 10²¹ V/m² where it is small."]}, "run_times": {"this_property": ["r²SCAN single point with electric field gradients, 2 runs (17 atoms): 25 s (768 k-points) and 26 s (490 k-points) on 16 vCPUs (Intel Xeon)."]}}